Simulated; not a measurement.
{"formula": "Ti4Ni2O", "space_group": "Fd-3m", "property": "a calculation that gave no result", "of": {"calculation": "the phonons' Boltzmann equation", "settings": {"functional": "r2SCAN", "temperature": 300, "grain": 100}}, "method": {"name": "the phonons' Boltzmann equation, for the crystal as relaxed in r²SCAN", "program": "dft"}, "notes": ["The remaining notes are on the crystal's structure and ground state.", "r²SCAN can give a metal moments that are too large, or that the real one lacks, and can choose the wrong order."], "structure": {"origin_choice": 2, "cell": {"a": 11.285}, "sites": [["Ti", "16c", 0, 0, 0], ["Ti", "48f", 0.4416, 0.125, 0.125], ["Ni", "32e", 0.207, 0.207, 0.207], ["O", "16d", 0.5, 0.5, 0.5]], "relaxed_in": "r²SCAN", "starting_structure": "a measured one from the Crystallography Open Database"}, "ground_state": {"method": "r²SCAN", "program": "dft", "energy_above_hull_meV_per_atom": 0, "magnetic_order": "ferromagnetic"}, "notes_on_the_results": {"notes": ["The conductivity isn't settled, since in 1 of the first 2 pairs of displaced supercells the electrons settled with other magnetic moments than the crystal's at rest. The supercells have other k-points and another smearing than the ground state, which can change a metal's moments too."]}, "run_times": {"this_calculation": ["Drawing of randomly displaced supercells: 1 s on 4 vCPUs (AMD EPYC).", "r²SCAN single point, 4 runs (spin-polarised): from 3.1 min (84 atoms, 18 k-points) to 10 min (140 atoms, 12 k-points) on 16 vCPUs, summing to 24 min.", "Together these used 6.4 vCPU-hours."]}}